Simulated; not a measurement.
{"formula": "C18H24MgN2O10", "space_group": "P-1", "property": "spin–orbit splittings at the band edges", "method": {"name": "r²SCAN with spin–orbit coupling", "program": "dft", "known_error": "In our tests on 11 semiconductors with no atom heavier than tellurium, r²SCAN's split-off energies were typically 5% under the measured ones (in Carrier and Wei, arXiv:cond-mat/0403409), while its gaps are usually too narrow, and its spin splittings have had only one test against measurement (Sakano et al., arXiv:1205.3005)."}, "notes": ["The bands, and so the gap, were made self-consistent with spin–orbit coupling, with no atom moved.", "The crystal has an inversion, which with time reversal keeps every level twofold, so no band's spins are split.", "Coordinates of k are in the reciprocal axes of the conventional cell.", "The remaining notes are on the crystal's structure and ground state.", "In a crystal of molecules, the gap in r²SCAN+rVV10 was typically 35 to 45% narrower than by G₀W₀ in our tests."], "structure": {"cell": {"a": 6.604, "b": 8.958, "c": 9.526, "alpha": 112.99, "beta": 100.09, "gamma": 94.81}, "sites": [["N", "2i", 0.126, 0.6858, 0.2457], ["H", "2i", 0.0774, 0.7584, 0.1898], ["H", "2i", 0.0827, 0.7501, 0.7746], ["H", "2i", 0.076, 0.121, 0.4675], ["H", "2i", 0.2174, 0.2962, 0.1447], ["H", "2i", 0.2439, 0.3827, 0.9197], ["H", "2i", 0.2569, 0.9009, 0.8079], ["H", "2i", 0.2371, 0.0087, 0.6535], ["H", "2i", 0.2582, 0.5984, 0.9677], ["H", "2i", 0.2941, 0.3195, 0.4128], ["H", "2i", 0.3276, 0.4688, 0.7964], ["H", "2i", 0.3575, 0.1558, 0.1094], ["H", "2i", 0.3327, 0.5897, 0.4551], ["Mg", "1a", 0, 0, 0], ["C", "2i", 0.0024, 0.4527, 0.7818], ["C", "2i", 0.2206, 0.4751, 0.8733], ["C", "2i", 0.2389, 0.1611, 0.5272], ["C", "2i", 0.329, 0.0989, 0.6307], ["C", "2i", 0.3379, 0.7343, 0.3214], ["C", "2i", 0.362, 0.2734, 0.4968], ["C", "2i", 0.3738, 0.9366, 0.193], ["C", "2i", 0.4286, 0.6742, 0.4285], ["C", "2i", 0.4605, 0.8526, 0.2929], ["O", "2i", 0.0542, 0.4418, 0.2639], ["O", "2i", 0.1091, 0.869, 0.8049], ["O", "2i", 0.1805, 0.8989, 0.1279], ["O", "2i", 0.2405, 0.1974, 0.0622], ["O", "2i", 0.4936, 0.0447, 0.1795]], "relaxed_in": "r²SCAN+rVV10", "starting_structure": "a measured one from the Crystallography Open Database"}, "values": {"r²SCAN_gap_without_the_coupling_eV": 3.44, "r²SCAN_gap_with_the_coupling_eV": 3.44, "valence_top_at": "zone-boundary point k = (0, 0.5, 0)", "conduction_bottom_at": "near k = (0.04, 0.25, 0.33)", "valence_spin_splitting_meV": 0, "valence_spin_splitting_coefficient_α_eV_Å": 0, "conduction_spin_splitting_meV": 0, "conduction_spin_splitting_coefficient_α_eV_Å": 0}, "ground_state": {"method": "r²SCAN+rVV10", "program": "dft", "energy_above_hull_meV_per_atom": 116, "magnetic_order": "none"}, "notes_on_the_results": {"notes": ["Without the coupling, neither edge is a threefold level that lies clear of the other bands, so no split-off energy is given.", "The remaining notes are on the crystal's structure and ground state.", "Its volume ends 6% smaller than in the measured structure from which it began. The calculation leaves out thermal and zero-point expansion."]}, "run_times": {"this_property": ["r²SCAN single point, 2 runs (55 atoms): 13 s (96 k-points) and 15 s (36 k-points) on 16 vCPUs.", "r²SCAN single point with band energies, 2 runs (55 atoms, 36 k-points): 17 s (bands at 63 k-points) and 18 s (bands at 91 k-points) on 16 vCPUs (AMD EPYC).", "r²SCAN+SOC single point with band energies (55 atoms, 36 k-points, with a search for the band edges over many further k-points): 25 s on 16 vCPUs (AMD EPYC).", "Together these used 23 vCPU-minutes."]}}